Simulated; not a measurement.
{"formula": "CaMnOSe", "space_group": "Cmc2_1", "property": "effective masses", "method": {"name": "r²SCAN without spin–orbit coupling or phonons, as the bare bands' conductivity masses, averaged over each edge's carriers at 300 K", "program": "The DFT code and BoltzTraP2 26.3.1", "known_error": "We have no test on magnets, whose masses depend strongly on the functional."}, "notes": ["A carrier's mass is the harmonic mean over directions.", "The distance to the next band is the least at one k-point, among the states within 0.1 eV of the edge.", "The masses are averaged over magnetic domains.", "The moments are held in their order, which a real crystal may have lost at 300 K. Another order, even of nearly the same energy, can halve or double a heavy mass.", "The remaining notes are on the crystal's structure and ground state.", "r²SCAN can choose the wrong magnetic order, or give one to a crystal that really has none."], "caution": "The crystal's structure or ground state is in some doubt; see the notes after the results.", "values": {"electron_mass_mₑ": 0.73, "electron_masses_by_direction_mₑ": {"along c": 0.72, "along a": 0.73, "along b": 0.76}, "electron_density_of_states_mass_mₑ": 0.63, "effective_density_of_conduction_states_at_300_K_per_cm3": 1.3e+19, "distance_to_the_next_conduction_band_of_its_spin_eV": 0.01, "hole_mass_mₑ": 2.8, "hole_masses_by_direction_mₑ": {"along b": 2.0, "along c": 3.0, "along a": 4.3}, "hole_density_of_states_mass_mₑ": 6.3, "effective_density_of_valence_states_at_300_K_per_cm3": 4e+20, "distance_to_the_next_valence_band_of_its_spin_eV": 0.0}, "structure": {"cell": {"a": 3.882, "b": 13.528, "c": 5.949}, "sites": [["Ca", "4a", 0, 0.1629, 0], ["Mn", "4a", 0, 0.4504, 0.1204], ["O", "4a", 0, 0.4262, 0.4495], ["Se", "4a", 0, 0.162, 0.4951]], "relaxed_in": "r²SCAN", "starting_structure": "a calculated one from the Open Quantum Materials Database"}, "ground_state": {"method": "r²SCAN", "program": "dft", "energy_above_hull_meV_per_atom": 0, "magnetic_order": "antiferromagnetic"}, "notes_on_the_results": {"notes": ["The magnetic cell is twice as large as the crystal's primitive cell. That folds the bands, so the next band can be the same one, brought from another wavevector.", "The remaining notes are on the crystal's structure and ground state.", "Without a U, the gap in r²SCAN of a compound with moments on an open d shell can be several times too narrow."]}, "run_times": {"this_property": ["r²SCAN single point with band energies, 7 runs (16 atoms, 150 k-points, spin-polarised): from 24 s (bands at 1 k-point) to 1.8 min (bands at 320 k-points) on 16 vCPUs (AMD EPYC), summing to 7.5 min.", "BoltzTraP2, band interpolation and Boltzmann transport (16 atoms, 14 bands, 618 irreducible k-points): 41 s on 4 vCPUs (AMD EPYC).", "Together these used 2.1 vCPU-hours."]}}